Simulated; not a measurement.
{"formula": "CaGe3S4", "space_group": "Pm", "property": "electric field gradients and quadrupole couplings", "method": {"name": "r²SCAN+rVV10", "program": "dft", "known_error": "In our tests on 74 crystals, 83 quadrupole couplings of various elements lay typically 10% from the measured ones, and within 25% four times in five, though small ones can be far off."}, "notes": ["The gradients are for atoms at rest. Vzz is the tensor's principal value of largest size. A coupling is the size of eQVzz/h, for the isotope's tabulated quadrupole moment Q (Stone, IAEA, INDC(NDS)-0833, 2021). A site's number counts its element's sites in the structure's order."], "caution": "Some of these results are doubtful; see the notes after them.", "structure": {"cell": {"a": 4.12, "b": 3.748, "c": 10.706, "beta": 92.09}, "sites": [["Ca", "1a", 0, 0, 0], ["Ge", "1a", 0.189, 0, 0.5147], ["Ge", "1b", 0.5257, 0.5, 0.7244], ["Ge", "1b", 0.7455, 0.5, 0.2347], ["S", "1a", 0.3738, 0, 0.237], ["S", "1a", 0.9108, 0, 0.7269], ["S", "1b", 0.4906, 0.5, 0.9437], ["S", "1b", 0.8341, 0.5, 0.4525]], "relaxed_in": "r²SCAN+rVV10", "starting_structure": "a calculated one from the Open Quantum Materials Database"}, "values": {"sites": {"Ca": {"Vzz_1e21_V_per_m2": -1.94, "asymmetry": 0.9, "isotope": "43Ca", "quadrupole_coupling_size_MHz": 1.92, "highest_NQR_line_MHz": 0.376}, "Ge1": {"Vzz_1e21_V_per_m2": 7.45, "asymmetry": 0.89, "isotope": "73Ge", "quadrupole_coupling_size_MHz": 35.3, "highest_NQR_line_MHz": 5.49}, "Ge2": {"Vzz_1e21_V_per_m2": -9.61, "asymmetry": 0.0, "isotope": "73Ge", "quadrupole_coupling_size_MHz": 45.6, "highest_NQR_line_MHz": 7.59}, "Ge3": {"Vzz_1e21_V_per_m2": -10.4, "asymmetry": 0.27, "isotope": "73Ge", "quadrupole_coupling_size_MHz": 49.1, "highest_NQR_line_MHz": 8.14}, "S1": {"Vzz_1e21_V_per_m2": -10.5, "asymmetry": 0.46, "Vzz_axis": "at 89° to its shortest bond (to Ge)", "isotope": "33S", "quadrupole_coupling_size_MHz": 17.6, "highest_NQR_line_MHz": 9.09}, "S2": {"Vzz_1e21_V_per_m2": -6.85, "asymmetry": 0.33, "Vzz_axis": "at 76° to its shortest bond (to Ge)", "isotope": "33S", "quadrupole_coupling_size_MHz": 11.5, "highest_NQR_line_MHz": 5.85}, "S3": {"Vzz_1e21_V_per_m2": 9.8, "asymmetry": 0.37, "Vzz_axis": "along c (towards a neighbouring Ge)", "isotope": "33S", "quadrupole_coupling_size_MHz": 16.4, "highest_NQR_line_MHz": 8.4}, "S4": {"Vzz_1e21_V_per_m2": -7.72, "asymmetry": 0.15, "Vzz_axis": "at 71° to its shortest bond (to Ge)", "isotope": "33S", "quadrupole_coupling_size_MHz": 13.0, "highest_NQR_line_MHz": 6.5}}}, "ground_state": {"method": "r²SCAN+rVV10", "program": "dft", "energy_above_hull_meV_per_atom": 72, "magnetic_order": "none"}, "notes_on_the_results": {"notes": ["By Löwdin's projections, S1's p orbital along the axis of Vzz holds 1.72 electrons, and the two across it 1.42 each on average; S3's p orbital along the axis of Vzz holds 1.39 electrons, and the two across it 1.69 each on average; S4's p orbital along the axis of Vzz holds 1.63 electrons, and the two across it 1.40 each on average. These counts move charge from anions to cations, so they compare only between sites with like neighbours, and to about 0.03 electron. In our tests such counts followed large changes of a gradient, but not always those of about 10%.", "Where the asymmetry is near 1, Vzz's sign and axis say little.", "The remaining notes are on the crystal's structure and ground state.", "The crystal's relaxation moved far from the starting structure.", "The crystal's strongest bonds, judged by their lengths, formed layers before its relaxation, and now form a three-dimensional network.", "At its size, the gap in r²SCAN+rVV10 is typically 20 to 40% too narrow, by our tests, and can be under half the real one."]}, "run_times": {"this_property": ["r²SCAN+rVV10 single point with electric field gradients (8 atoms, 240 k-points): 20 s on 4 vCPUs (AMD EPYC).", "r²SCAN+rVV10 single point (8 atoms, 240 k-points): 23 s on 4 vCPUs (AMD EPYC).", "Together these used 2.9 vCPU-minutes."]}}